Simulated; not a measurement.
{"property": "XPS core-level shifts at a defect", "host": "zinc-blende GaSb", "formula": "GaSb", "space_group": "F-43m", "defect": "Zn on a site of Ga next to an interstitial H", "symbol": "Zn_Ga–H_i(0)", "charge": 0, "series": ["Core-level shifts of Zn in zinc-blende GaSb", "Core-level shifts of the host's atoms around a guest on a site of Ga next to an interstitial H in zinc-blende GaSb"], "method": "Every value is calculated by DFT, and not measured, in the plane-wave PAW program VASP 6.6.1. The cell has 216 sites, on a lattice from r²SCAN in our DFT code, with one mean-value k-point, a cutoff of 410 eV, a finer grid for the density than usual and the PAW files Ga_GW, H, Sb_d_GW and Zn. The start is the lowest state of this charge in an earlier search of many sites, shapes and spins, in r²SCAN and HSE06. Its relaxation is in the meta-GGA r²SCAN, as a closed shell. That state's bonds, charges and core levels are used to choose at most three atoms, within 5.5 Å of the defect. On that structure, r²SCAN, the screened hybrid HSE06 and the GGA PBEsol give each one's binding energy as the difference of two total energies (ΔSCF), without and with a whole core hole. Its electron leaves the cell, the valence electrons relax, and the atoms and the other core electrons are held. The hole has no spin, and there is no spin–orbit coupling. Such an energy holds a constant of the PAW file, so only its shift is given, from a reference in the same supercell. Our own code aligns each cell with the perfect one by its far atoms' core levels, and takes out the potential of a charged defect's images, as Kumagai and Oba's point charges (Phys. Rev. B 89, 195205) in the crystal's calculated static permittivity. Bader charges are from critic2, with the smooth valence density summed in the whole density's basins, so they can differ from all-electron ones. The warm-ups start from neutral atoms' density, which in a charged cell draws a harmless warning from VASP's mixer (BRMIX).", "definitions": "A positive shift is to a higher binding energy. It's that between two peaks of one sample, with one Fermi level, in the limit of few defects. A defect that moves the Fermi level also moves all the peaks together, which isn't counted. A charged defect's own potential is counted, with no screening by free carriers or by a nearby defect of the other sign. The initial-state part is from the Kohn–Sham core level in the ground state, and the screening part is the rest, which is negative where the electrons screen the hole better than at the reference. The final state is the one that an SCF with a closed shell reached, and there are no satellites, widths or intensities. Few atoms lie beside a dilute defect, so a shift doesn't show that its peak could be seen. A small v is a vacancy.", "lab_check": "This method missed its lab check, whose mark was a mean miss of 25%. On 36 shifts of a host's atom with one or two known bonds changed, r²SCAN's mean miss was 0.63 eV, or 56% of the measured shifts' mean size (59% in HSE06 and 52% in PBEsol). Of the 34 that were measured at 0.3 eV or more, it gave 33 the right sign and 1 almost no shift, but it gave the smaller shift of Si–H in silicon the wrong sign. All are lines of O, C, Si, Ge or As, so no metal's line was checked, and none was measured at a lone defect in a bulk crystal. They are of the same bond at a surface, at an interface or in a film, where its strain, screening and charge differ. Our shift was too large in 13 of the 14 where our defect was charged (mostly O–H), and too small in 15 of the 22 where it was neutral. On 6 shifts between two forms of a guest, mostly in heavily doped or implanted samples, r²SCAN's mean miss was 2.55 eV (89%), with every sign right. Most of that miss is from two shifts in SiO₂ between forms of opposite charge, which it made about 2.5 times too large.", "known_error": "In our tests in r²SCAN, a cell about twice as large moved 35 shifts at 16 charged defects by a mean 0.02 eV (1.5% of their mean size) and at most 0.08, and 12 shifts at 6 neutral ones by a mean 0.04 eV (6%) and at most 0.15, at a deep defect in silicon. A cutoff of 600 eV with harder PAW files for the light elements moved 20 shifts by a mean 0.01 eV (0.7%). Like atoms' core levels in the perfect cells differ by up to 0.04 eV, and mostly by under 0.01, so a shift of under 0.1 eV means little. Searching 61 defects again, with three times the random moves, found a lower state at 7 of their 183 stable charges (4%).", "notes": ["H has no core level.", "With one k-point, atoms that should be alike beside a deep defect in silicon can differ in their places and shifts, and the most shifted of them is the one given. This host's narrow gap probably gives it the same error."], "lines": [{"line": "Zn 2p", "atom": "Zn2", "which": "the defect's own Zn", "neighbours_in_r²SCAN": "1 H at 1.82 Å and 3 Sb at 2.58 Å", "Bader_charge_in_r²SCAN_e": 0.35, "against": "the line of Zn_Ga(-1) in the same crystal", "shift_eV": {"r²SCAN": 0.55, "HSE06": 0.56, "PBEsol": 0.5}, "agreement_between_methods": "The three methods agree on the sign. They span 0.06 eV, or 11% of their mean size.", "parts_in_r²SCAN_eV": {"initial_state": 0.51, "screening": 0.04}, "alignment_and_images_included_in_r²SCAN_eV": 0.15, "reference_sites_in_r²SCAN": [{"neighbours": "4 Sb at 2.62 Å", "Bader_charge_e": 0.3}]}, {"line": "Sb 3d", "atom": "Sb3", "which": "a Sb that is bonded to H, and is on or near a site of its own, 1.7 Å from the nearest part of the defect", "neighbours_in_r²SCAN": "1 H at 1.73 Å and 3 Ga at 2.66 Å", "Bader_charge_in_r²SCAN_e": 0.08, "against": "the line of Sb in the perfect crystal", "shift_eV": {"r²SCAN": 0.52, "HSE06": 0.56}, "no_value": {"PBEsol": "With the core hole, the electrons didn't pass our tests of convergence."}, "agreement_between_methods": "The two methods agree on the sign. They span 0.04 eV, or 7% of their mean size.", "parts_in_r²SCAN_eV": {"initial_state": 0.42, "screening": 0.1}, "alignment_and_images_included_in_r²SCAN_eV": -0.01, "reference_sites_in_r²SCAN": [{"neighbours": "4 Ga at 2.65 to 2.66 Å", "Bader_charge_e": -0.31}]}, {"line": "Sb 3d", "atom": "Sb4", "which": "of the Sb at and around the defect, the one with the largest negative initial-state shift, which is on or near a site of its own, 2.6 Å from the nearest part of the defect", "neighbours_in_r²SCAN": "1 Zn at 2.58 Å and 3 Ga at 2.64 Å", "Bader_charge_in_r²SCAN_e": -0.34, "against": "the line of Sb in the perfect crystal", "shift_eV": {"r²SCAN": -0.19, "PBEsol": -0.16}, "no_value": {"HSE06": "A run crashed, or passed its limit of time or memory."}, "agreement_between_methods": "The two methods agree on the sign. They span 0.03 eV, or 17% of their mean size.", "parts_in_r²SCAN_eV": {"initial_state": -0.21, "screening": 0.02}, "alignment_and_images_included_in_r²SCAN_eV": -0.01, "reference_sites_in_r²SCAN": [{"neighbours": "4 Ga at 2.65 to 2.66 Å", "Bader_charge_e": -0.31}]}], "structure_in_r²SCAN": {"shape": "One H lies between the sites, with 1 Sb at 1.73 Å and 1 Zn at 1.82 Å. One Zn lies 0.49 Å from a 4-fold site of Ga, with 1 H at 1.82 Å and 3 Sb at 2.58 Å. Those two atoms are 1.82 Å apart.", "largest_force_eV_per_Å": 0.04, "triplet_above_the_closed_shell_at_this_structure_and_k_point_eV": 0.88, "nearest_and_most_shifted_atoms": {"columns": "atom, x, y and z (Å from the defect's middle), Bader charge (e), and initial-state shift (eV; Ga 2p, Sb 3d and Zn 2p) from its own site in the perfect crystal, or for one of the defect's own atoms from its reference. The initial-state shifts of Ga are rough here, with the d shell frozen, which has moved them by up to 0.6 eV, or more than their size", "rows": ["H1 0.521 0.536 0.520 -0.34 –", "Zn2 -0.521 -0.536 -0.519 +0.35 +0.51", "Sb3 1.528 1.516 1.529 +0.08 +0.42", "Sb4 -1.802 -1.816 1.317 -0.34 -0.21", "Sb5 1.316 -1.815 -1.800 -0.34 -0.21", "Sb6 -1.802 1.303 -1.801 -0.34 -0.21", "Ga7 2.907 2.896 -0.284 +0.30 +0.07", "Ga8 -0.285 2.896 2.908 +0.30 +0.07", "Ga9 2.904 -0.304 2.905 +0.31 +0.07", "Ga10 -0.214 -3.338 -3.321 +0.31 -0.07", "Ga11 -3.322 -3.338 -0.213 +0.31 -0.07", "Ga12 -3.323 -0.230 -3.321 +0.31 -0.06", "Ga13 -3.316 -0.270 2.825 +0.32 -0.03", "Ga14 -3.316 2.810 -0.253 +0.32 -0.03", "Ga15 2.824 -0.270 -3.315 +0.32 -0.03", "Ga16 -0.254 2.810 -3.315 +0.32 -0.03"]}, "references": {"Zn_Ga(-1)": "One Zn lies on a 4-fold site of Ga, with 4 Sb at 2.62 Å."}, "primitive_cell_Å": ["3.0663 -3.0663 0.0000", "-3.0662 0.0000 -3.0659", "3.0663 3.0663 0.0000"], "supercell_matrix": [[3, 6, 3], [3, 0, 3], [3, 0, -3]], "nearest_image_Å": 18.4}, "run_times": ["r²SCAN relaxation in VASP, with core levels and a triplet's single point, 2 runs (216 to 217 atoms): 4,911 to 8,690 s each on 16 vCPUs (Intel Xeon).", "r²SCAN relaxation of the perfect cell in VASP, with core levels (216 atoms): 5,455 s on 16 vCPUs (Intel Xeon).", "r²SCAN single point in VASP, and its Bader charges in critic2, 3 runs (216 to 217 atoms): 3,826 to 4,642 s each on 16 vCPUs (AMD EPYC, Intel Xeon).", "r²SCAN single points without a core hole and with each, in VASP, from a semilocal warm-up, 3 runs (216 to 217 atoms): 3,869 to 11,356 s each on 16 vCPUs (AMD EPYC, Intel Xeon).", "HSE06 single point without a core hole, in VASP, from a semilocal warm-up, 3 runs (216 to 217 atoms): 15,330 to 22,425 s each on 16 vCPUs (AMD EPYC, Intel Xeon).", "HSE06 single point with a core hole, in VASP, from a semilocal warm-up, 4 runs (216 to 217 atoms): 14,876 to 21,438 s each on 16 vCPUs (AMD EPYC, Intel Xeon).", "PBEsol single points without a core hole and with each, in VASP, from a semilocal warm-up, 3 runs (216 to 217 atoms): 3,470 to 12,030 s each on 16 vCPUs (AMD EPYC, Intel Xeon).", "PBEsol single point without a core hole, in VASP, from a semilocal warm-up (216 atoms): 2,911 s on 16 vCPUs (AMD EPYC).", "HSE06 single point in VASP, with no result as it passed its time limit: 25,204 s on 16 vCPUs (AMD EPYC)."]}